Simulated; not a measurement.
{"material": "amorphous SiO₂/largely crystalline HfO₂ with an oxide layer of Sm, at 3.6×10¹⁴ cations/cm²", "family": "thinner and thicker dipole layers between amorphous silica and largely crystalline hafnia", "design": {"dopant": "Sm", "codopant": null, "share": 50, "cations": 4}, "added_cations_1e14_per_cm2": {"Sm": 3.63}, "method": "Learned potentials made this structure. NEP89 quenched the two films, and PET-MAD relaxed them, and then, with every mass set to 25 u, melted the middle of the stack at 5000 K, held it at 3200 K for 4.5 ps, cooled it to 1400 K in 9 ps and then to 100 K, and relaxed it. r²SCAN in our DFT code at 500 eV (PAW, Γ point, dipole correction) then relaxed it for up to 12 steps, towards 0.12 eV/Å. Atoms tagged 0 stayed where the potentials put them, and those tagged 2 moved as one body. The undoped stacks' and crystalline oxides' values were calculated beforehand in our DFT code, with the same PAW files. A threshold shift is the vacuum step of a blank, which is the same stack with a layer of HfO₂, less this stack's. The learned potential is poor for open 4f shells, so it melted Y in place of Sm, and only the DFT relaxation tells the two apart. There Sm is trivalent, with its 4f electrons held in the core, so their levels are left out of the gap. The blank's layer has as many cations as this one. What HSE06 adds to the blank is taken from a blank with eight. No cell was tested for whether bonds still join the silica to the hafnia.", "check_against_measurements": "At this dose the method failed its check. With La, Al and Y, mean shifts from the blank were 0.165 V off, where predicting no shift gives 0.166, though the three came out in the measured order. From the stack with no layer, which wasn't the check's zero, they were 0.05 V off. The measured values were interpolated or scaled from other doses, and the other elements and quantities are unchecked at this one. No measured shift was compared for Sm.", "limits": "There is no silicon channel, gate metal or fixed charge, and the layer was put at the interface by hand. The potentials have no explicit long-range electrostatics. PET-MAD's energies favour large dipoles more than r²SCAN's do, so it probably exaggerates differences between layers. The slab's free faces can set its gap. The melt's height is fixed by an assumed volume for each oxide, which the added thickness mostly repeats.", "note": "This is one small glass. Its step scatters from glass to glass by 0.6 to 1.2 V, depending on the layer, so only the mean of many is a prediction. A state's shares are as our DFT code divides it among the atoms, and another division would give other shares.", "caution": "Some of these results are doubtful; see the notes after them.", "zero_of_the_shifts": "The blank only adds HfO₂ to HfO₂, which should shift nothing, yet its vacuum step lies 0.21 ± 0.05 V from that of the stack with no layer, for an unknown cause. So the zero of these shifts is unsure by about that much, and those from the blank were mostly more negative than the measured ones.", "threshold_shift_of_all_cells_V": {"mean": -0.344, "standard_error": 0.074, "cells": 128, "mean_from_the_stack_with_no_layer": -0.13}, "r2SCAN": {"vacuum_step_hafnia_less_silica_eV": -2.327, "slab_gap_eV": 4.028, "highest_filled_state_shares": {"O": 0.95, "Si": 0.03, "Hf": 0.0, "Sm": 0.01}, "lowest_empty_state_shares": {"O": 0.39, "Si": 0.0, "Hf": 0.61, "Sm": 0.0}, "threshold_shift_V": 1.267, "largest_force_left_eV_per_angstrom": 0.104, "dopants": {"Sm": {"effective_coordination_number": 4.8, "oxygen_bond_angstrom": 2.311, "share_of_its_oxygens_on_Si": 0.72, "share_of_its_oxygens_on_Hf": 0.44}}, "Si_O_Si_bridges": 42, "oxygens_on_one_Si": 12, "O_O_bonds": 0}, "structure_from_the_learned_potentials": {"cell_angstrom": [10.5, 10.5, 28.0], "elements": "O O Si O O O O Si Si O O Si O O O Si O O Si Si Si O O Si O O O Si O O Si Si O O O O O Si Si O O O Si Si O O Si O O Si O O O O O O O O O Si O Si Si O O O O Si Si O O Si Hf O O O Hf Hf O O O Hf O Hf O Hf Hf O O Hf Hf O O O O Hf O O O O Hf Hf O Hf Hf O O O O O O O O O Hf Hf Hf Hf O O O O O Hf O O Hf O O O O Hf O O O Hf Hf O O O Hf O O O O O O Sm O O Sm O Sm Sm", "tags": "1000101110101100011011011111001100111011010100010001010111100101000010001122121211112122222221222112121221121122111212221221111111121222112212211111111111", "positions_angstrom": [[9.992, 2.876, 10.225], [0.514, 7.755, 8.098], [7.578, 5.099, 6.137], [5.448, 2.96, 7.491], [4.264, 10.168, 10.228], [6.96, 9.418, 5.92], [8.175, 7.499, 11.383], [8.67, 3.502, 10.918], [2.916, 0.361, 9.59], [1.35, 4.02, 5.552], [2.136, 9.875, 12.996], [0.034, 3.964, 6.537], [1.48, 1.034, 10.085], [5.329, 0.543, 13.742], [3.249, 5.728, 5.783], [6.077, 6.374, 8.39], [7.47, 6.648, 5.563], [9.611, 6.173, 9.545], [10.35, 1.26, 10.079], [3.808, 7.034, 6.547], [5.936, 3.105, 10.745], [7.348, 3.59, 10.021], [5.039, 7.69, 5.718], [9.19, 1.238, 12.774], [1.633, 4.697, 12.322], [9.778, 0.551, 11.419], [6.041, 1.474, 10.608], [6.601, 7.776, 11.054], [6.71, 7.757, 7.824], [0.316, 5.029, 7.728], [5.852, 0.08, 9.792], [2.286, 8.336, 13.409], [4.504, 6.445, 7.921], [2.979, 3.756, 7.624], [8.295, 2.537, 12.207], [1.764, 5.603, 15.279], [8.826, 4.923, 11.724], [4.164, 3.02, 8.448], [9.287, 6.409, 11.107], [0.93, 7.916, 14.286], [4.05, 3.232, 5.3], [1.712, 6.057, 9.894], [5.555, 2.891, 5.885], [0.442, 6.584, 15.07], [9.461, 0.794, 8.731], [3.743, 1.508, 8.856], [9.966, 0.881, 7.201], [6.596, 9.267, 10.377], [0.534, 10.145, 6.889], [2.902, 4.169, 6.032], [2.411, 9.718, 8.628], [6.159, 6.568, 9.997], [6.595, 4.036, 5.372], [5.891, 3.666, 12.259], [0.008, 2.388, 6.925], [8.105, 0.213, 13.413], [5.846, 7.652, 12.454], [2.598, 7.218, 12.257], [0.143, 6.832, 11.836], [0.559, 6.25, 8.739], [9.084, 4.483, 5.971], [6.79, 0.405, 14.357], [1.488, 8.949, 7.542], [4.69, 3.683, 9.839], [8.576, 0.774, 6.391], [6.12, 1.372, 5.71], [6.996, 5.216, 7.672], [7.029, 0.372, 6.646], [1.596, 6.11, 11.571], [2.605, 8.134, 6.656], [6.599, 0.377, 8.27], [6.583, 7.89, 6.199], [1.772, 2.072, 17.132], [5.492, 8.999, 18.845], [6.528, 5.523, 22.692], [1.609, 0.275, 20.886], [4.332, 3.902, 18.62], [2.72, 9.022, 21.168], [0.54, 3.704, 16.88], [9.386, 3.773, 20.688], [5.852, 3.415, 17.473], [1.787, 5.447, 17.322], [9.841, 5.545, 14.554], [9.648, 3.78, 18.509], [4.085, 2.025, 22.656], [1.692, 8.952, 17.293], [0.133, 0.272, 22.273], [4.139, 0.276, 20.692], [9.334, 2.025, 22.647], [2.723, 2.025, 21.177], [7.97, 5.522, 21.164], [9.333, 5.528, 22.643], [6.529, 9.018, 22.692], [3.255, 1.966, 18.876], [1.277, 2.023, 22.7], [5.384, 0.269, 22.277], [4.136, 3.772, 20.693], [8.254, 9.02, 19.033], [0.259, 8.889, 18.695], [6.855, 3.77, 20.885], [4.376, 7.3, 18.525], [5.383, 7.27, 22.27], [0.318, 7.209, 16.666], [5.384, 3.771, 22.278], [7.972, 2.022, 21.17], [3.024, 5.535, 19.067], [2.876, 7.249, 17.178], [1.606, 3.773, 20.887], [5.513, 5.619, 18.61], [6.696, 9.52, 15.303], [9.383, 7.272, 20.681], [6.856, 0.271, 20.883], [6.492, 5.499, 15.16], [8.109, 7.298, 17.096], [7.275, 2.043, 17.121], [0.131, 3.773, 22.276], [6.964, 9.125, 17.374], [2.72, 5.524, 21.17], [1.275, 5.525, 22.694], [9.387, 0.276, 20.685], [5.64, 7.48, 16.858], [4.134, 7.27, 20.686], [6.528, 2.019, 22.696], [4.25, 0.132, 18.557], [10.186, 2.002, 13.751], [8.25, 2.078, 18.976], [9.74, 0.27, 18.553], [5.88, 0.609, 17.541], [3.05, 3.86, 17.137], [2.909, 9.052, 19.003], [3.192, 10.438, 16.82], [0.131, 7.272, 22.268], [8.316, 3.886, 16.927], [1.602, 7.273, 20.876], [4.086, 9.021, 22.643], [7.97, 9.022, 21.162], [6.954, 5.548, 17.14], [8.397, 0.231, 17.079], [6.854, 7.272, 20.875], [1.278, 9.02, 22.692], [9.512, 7.213, 18.535], [9.335, 9.023, 22.638], [4.084, 5.525, 22.648], [0.699, 0.247, 17.03], [7.101, 1.918, 15.068], [3.532, 8.424, 14.507], [8.24, 5.5, 18.994], [3.352, 0.335, 14.455], [0.269, 5.543, 18.695], [2.198, 2.116, 15.186], [0.923, 3.761, 14.147], [0.304, 2.048, 18.751], [5.552, 7.612, 14.532], [7.29, 3.964, 13.796]]}, "structure_after_r2SCAN": {"cell_angstrom": [10.5, 10.5, 28.0], "elements": "O O Si O O O O Si Si O O Si O O O Si O O Si Si Si O O Si O O O Si O O Si Si O O O O O Si Si O O O Si Si O O Si O O Si O O O O O O O O O Si O Si Si O O O O Si Si O O Si Hf O O O Hf Hf O O O Hf O Hf O Hf Hf O O Hf Hf O O O O Hf O O O O Hf Hf O Hf Hf O O O O O O O O O Hf Hf Hf Hf O O O O O Hf O O Hf O O O O Hf O O O Hf Hf O O O Hf O O O O O O Sm O O Sm O Sm Sm", "tags": "1000101110101100011011011111001100111011010100010001010111100101000010001122121211112122222221222112121221121122111212221221111111121222112212211111111111", "positions_angstrom": [[10.051, 2.868, 10.126], [0.514, 7.755, 8.098], [7.578, 5.099, 6.137], [5.448, 2.96, 7.491], [4.31, 10.137, 10.201], [6.96, 9.418, 5.92], [8.209, 7.396, 11.43], [8.664, 3.416, 10.743], [2.959, 0.342, 9.579], [1.35, 4.02, 5.552], [2.089, 9.83, 12.537], [0.034, 3.964, 6.537], [1.548, 1.072, 10.054], [5.447, 0.377, 13.29], [3.249, 5.728, 5.783], [6.077, 6.374, 8.39], [7.47, 6.648, 5.563], [9.619, 6.155, 9.538], [10.429, 1.255, 10.024], [3.808, 7.034, 6.547], [5.967, 3.122, 10.683], [7.349, 3.591, 9.861], [5.039, 7.69, 5.718], [9.149, 1.178, 12.631], [1.84, 4.564, 12.071], [9.96, 0.528, 11.392], [6.025, 1.491, 10.556], [6.665, 7.781, 11.016], [6.71, 7.757, 7.824], [0.316, 5.029, 7.728], [5.891, 0.074, 9.78], [2.11, 8.374, 13.18], [4.504, 6.445, 7.921], [2.979, 3.756, 7.624], [8.227, 2.341, 11.901], [1.812, 5.7, 14.892], [8.869, 4.783, 11.654], [4.164, 3.02, 8.448], [9.313, 6.306, 11.103], [0.715, 7.984, 13.965], [4.05, 3.232, 5.3], [1.779, 6.084, 9.803], [5.555, 2.891, 5.885], [0.424, 6.616, 14.788], [9.461, 0.794, 8.731], [3.743, 1.508, 8.856], [9.966, 0.881, 7.201], [6.69, 9.278, 10.363], [0.534, 10.145, 6.889], [2.902, 4.169, 6.032], [2.411, 9.718, 8.628], [6.2, 6.567, 9.992], [6.595, 4.036, 5.372], [6.015, 3.705, 12.18], [0.008, 2.388, 6.925], [8.181, 0.027, 13.215], [5.827, 7.703, 12.37], [2.627, 7.149, 12.224], [0.211, 6.624, 11.806], [0.559, 6.25, 8.739], [9.084, 4.483, 5.971], [6.818, 0.252, 14.07], [1.488, 8.949, 7.542], [4.687, 3.702, 9.828], [8.576, 0.774, 6.391], [6.12, 1.372, 5.71], [6.996, 5.216, 7.672], [7.029, 0.372, 6.646], [1.701, 6.019, 11.454], [2.605, 8.134, 6.656], [6.599, 0.377, 8.27], [6.583, 7.89, 6.199], [2.013, 2.003, 16.811], [5.717, 8.948, 18.512], [6.807, 5.476, 22.328], [1.888, 0.228, 20.522], [4.543, 3.854, 18.251], [2.999, 8.975, 20.804], [0.772, 3.684, 16.525], [9.665, 3.727, 20.324], [6.106, 3.356, 17.204], [1.998, 5.416, 16.936], [9.799, 5.551, 14.396], [9.876, 3.738, 18.121], [4.365, 1.978, 22.293], [1.982, 8.941, 16.857], [0.412, 0.225, 21.91], [4.418, 0.229, 20.328], [9.613, 1.978, 22.284], [3.002, 1.978, 20.813], [8.249, 5.476, 20.801], [9.612, 5.481, 22.28], [6.808, 8.971, 22.329], [3.485, 1.946, 18.549], [1.556, 1.976, 22.336], [5.663, 0.223, 21.913], [4.415, 3.725, 20.329], [8.531, 8.99, 18.685], [0.547, 8.863, 18.302], [7.134, 3.724, 20.522], [4.592, 7.243, 18.206], [5.662, 7.223, 21.907], [0.515, 7.22, 16.372], [5.663, 3.724, 21.914], [8.251, 1.975, 20.806], [3.237, 5.493, 18.699], [3.151, 7.182, 16.785], [1.885, 3.726, 20.523], [5.732, 5.557, 18.332], [6.64, 9.436, 15.073], [9.662, 7.225, 20.317], [7.135, 0.225, 20.519], [6.518, 5.416, 14.972], [8.345, 7.258, 16.774], [7.503, 1.967, 16.78], [0.41, 3.726, 21.912], [7.183, 9.06, 17.055], [2.999, 5.478, 20.807], [1.554, 5.479, 22.33], [9.666, 0.23, 20.322], [5.892, 7.387, 16.619], [4.413, 7.224, 20.323], [6.808, 1.972, 22.333], [4.492, 0.104, 18.221], [9.875, 2.136, 13.705], [8.533, 2.022, 18.614], [9.986, 0.201, 18.162], [6.155, 0.579, 17.33], [3.284, 3.837, 16.732], [3.161, 9.0, 18.609], [3.409, 10.546, 16.499], [0.41, 7.226, 21.904], [8.532, 3.808, 16.527], [1.882, 7.226, 20.512], [4.365, 8.974, 22.279], [8.249, 8.975, 20.799], [7.158, 5.509, 16.867], [8.626, 0.153, 16.703], [7.133, 7.225, 20.511], [1.557, 8.973, 22.329], [9.778, 7.201, 18.175], [9.614, 8.977, 22.274], [4.363, 5.479, 22.284], [0.916, 0.198, 16.623], [7.097, 1.744, 14.801], [3.187, 8.573, 14.46], [8.502, 5.432, 18.635], [3.407, 0.388, 13.961], [0.513, 5.505, 18.328], [2.27, 2.106, 14.84], [0.971, 3.721, 13.915], [0.565, 1.997, 18.362], [5.264, 7.412, 14.385], [7.61, 3.924, 13.694]]}, "notes_on_the_results": {"known_limit": "Where our DFT code holds a lanthanide's 4f shell in the core, it uses pslibrary's PAW files with an added f projector. That projector was set by agreement with VASP, so a repeat in VASP isn't wholly independent. "}, "run_times": ["melt and quench of 2 cells with the learned potential PET-MAD, 64 runs (154 atoms): 2,962 to 6,970 s each on 4 vCPUs (AMD EPYC).", "r²SCAN relaxation in our DFT code, 128 runs (154 atoms): 125 to 928 s each on 16 vCPUs (AMD EPYC, Intel Xeon).", "HSE06 single point in our DFT code, 4 runs (154 atoms): 391 to 704 s each on 16 vCPUs (AMD EPYC, Intel Xeon)."]}